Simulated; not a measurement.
{"formula": "V6RhAs", "space_group": "Pm-3", "property": "plasma frequency and Fermi velocity", "method": {"name": "r²SCAN", "program": "The DFT code and BoltzTraP2 26.3.1", "known_error": "In our tests on 28 metals, its plasma frequencies missed the measured ones by 13% in the median and were mostly too high, most of all in the magnets Fe and FeSn, at 1.7 and 2.6 times the measured."}, "notes": ["BoltzTraP2 interpolated the bands from 5360 irreducible k-points. The sums over the Fermi surface are at 300 K, without spin–orbit coupling. The plasma frequency is Drude's, unscreened. All electrons are taken to have one mean free path λ, which isn't calculated. Correlations that make electrons heavier are left out."], "values": {"plasma_frequency_eV": 2.45, "rms_fermi_velocity_1e5_m_per_s": 1.61, "resistivity_times_mean_free_path_1e-16_ohm_m2": 14.8}, "structure": {"cell": {"a": 4.737}, "sites": [["V", "6f", 0.25, 0, 0.5], ["Rh", "1a", 0, 0, 0], ["As", "1b", 0.5, 0.5, 0.5]], "relaxed_in": "r²SCAN", "starting_structure": "a calculated one, made by putting other elements into a structure from the Materials Project or the Crystallography Open Database and relaxing it with the learned potential PET-OMat"}, "ground_state": {"method": "r²SCAN", "program": "dft", "energy_above_hull_meV_per_atom": 61, "magnetic_order": "none"}, "notes_on_the_results": {"notes": ["On their own k-mesh, these sums have 1.18 states per eV and atom at the Fermi level."]}, "run_times": {"this_property": ["r²SCAN single point with band energies, 2 runs (8 atoms, 432 k-points): 9 s (bands at 48 k-points) and 13 s (bands at 121 k-points) on 4 vCPUs (AMD EPYC).", "r²SCAN single point with band energies, 13 runs (8 atoms, 432 k-points): from 9 s (bands at 292 k-points) to 18 s (bands at 1,340 k-points) on 16 vCPUs (AMD EPYC), summing to 3.0 min.", "BoltzTraP2, band interpolation and Boltzmann transport, 5 runs (8 atoms, 6 bands): from 5 s (48 irreducible k-points) to 44 s (1,848 irreducible k-points) on 4 vCPUs (AMD EPYC), summing to 69 s.", "BoltzTraP2, band interpolation and Boltzmann transport (8 atoms, 6 bands, 5,360 irreducible k-points): 3.5 min on 32 vCPUs (AMD EPYC).", "Together these used 2.7 vCPU-hours."]}}